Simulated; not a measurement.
{"formula": "RbNa2BO3", "space_group": "Pmmn", "property": "point defect", "of": {"defect": "interstitial B"}, "method": {"name": "HSE06 supercell at one k-point, with the atoms held where r²SCAN left them after a search in PBEsol, and corrected for its size", "program": "VASP 6.6.1, with our DFT code for the band gap and the permittivities, and pydefect 0.10.1 for the correction"}, "notes": ["Each charge's spin was chosen at a k-point that splits degenerate levels, and in PBEsol unless another came close there, so a higher one may be the true one. Only its likeliest places were calculated, so a lower one may have been missed. Only the nearest neighbours are listed, so longer bonds may be left out.", "The remaining notes are on the crystal's structure and ground state.", "The gap in r²SCAN is typically 20 to 30% too narrow, by our tests."], "caution": "Some of these results are doubtful; see the notes after them.", "structure": {"origin_choice": 2, "cell": {"a": 5.668, "b": 6.084, "c": 5.526}, "sites": [["Rb", "2a", 0.25, 0.25, 0.1104], ["Na", "4e", 0.25, 0.5187, 0.6343], ["B", "2b", 0.25, 0.75, 0.2133], ["O", "2b", 0.25, 0.75, 0.9639], ["O", "4f", 0.5398, 0.25, 0.655]], "relaxed_in": "r²SCAN", "starting_structure": "a measured one from the Crystallography Open Database"}, "values": {"host_band_gap_eV": 4.85, "stable_charges": [3, 1, 0, -1], "further_charges_may_be_stable": true, "transition_levels": [{"charges": "+3/+1", "above_valence_band_eV": 1.82, "below_conduction_band_eV": 3.03}, {"charges": "+1/0", "above_valence_band_eV": 2.89, "below_conduction_band_eV": 1.96}, {"charges": "0/-1", "above_valence_band_eV": 4.65, "below_conduction_band_eV": 0.2}]}, "ground_state": {"method": "r²SCAN", "program": "our DFT code", "energy_above_hull_meV_per_atom": 0, "magnetic_order": "none"}, "notes_on_the_results": {"notes": ["Charges from +3 to −1 were calculated, in a supercell of 56 atoms whose images lie 10.0 Å apart. There, at one mean-value k-point, away from Γ, VASP relaxed about 41 defect structures with PBEsol, and then, with r²SCAN, the best at each charge that the defect held. A relaxation stops, often at its first step in the second functional, once it is predicted to gain under 4 meV more in the first or 8 meV in the second, and that gain is counted. One that runs out of steps may have up to 50 meV left. The size correction (after Kumagai and Oba) uses a static permittivity of 6.0 to 7.1 by axis.", "VASP then ran HSE06 on nine of the defect's structures and on the perfect cell, with the atoms held. Those are the states that were stable in r²SCAN or might become so, and the hybrid hasn't tested any other charge. The valence-band top is the perfect cell's highest level, moved by r²SCAN's step from its k-point to the true top, and the gap of 4.9 eV is HSE06's by our DFT code.", "As the Fermi level rises through the gap, the defect's charge goes from +3 to +1, then 0, then −1. (+3/+1) lies 1.82 eV above the valence-band top and 3.03 eV below the conduction-band bottom. It takes more than one electron at once (negative U), and there the charge +2 lies 0.44 eV higher. (+1/0) lies 2.89 eV above the valence-band top and 1.96 eV below the conduction-band bottom. (0/−1) lies 4.65 eV above the valence-band top and 0.20 eV below the conduction-band bottom.", "At a charge of +3, it has 3 O at 1.37 to 1.40 Å, and one Na atom has moved 1.8 Å away from it. At a charge of +1, it has 1 O at 1.21 Å, and one O atom has moved 0.8 Å away from it. At a charge of 0, with one unpaired electron and 56% of the atoms' spin on one B and one O, it has 1 O at 1.27 Å, and one O atom has moved 0.8 Å away from it. At a charge of −1, it has 1 O at 1.34 Å, and one O atom has moved 1.6 Å off its site.", "Where this defect's charge is +3, an atom has left its site, or a carrier lies some way off, so the defect has no clear centre. The size correction's point charge is then put at whichever of several places, among the defect's parts, makes the correction largest. One point charge describes so extended a defect only roughly, so that energy and its levels are less sure.", "HSE06 often makes so wide a gap too narrow, by a few tenths of an eV or, in the widest, by over 2 eV, so levels may lie further from one edge or both than is given, and one just inside the true gap may be missed.", "The search started with this B in the crystal's open spaces, in a bond, and sharing a site with an atom of each element, though the outermost charges may have begun only in the open spaces. Where that left a charge with several likely forms, r²SCAN relaxed each, and chose among them. At +3, +2, 0 and −1 the hybrid was also run on a form or spin that lay a little higher, and took the lower by its own energies. A lower form that none of the starts leads to isn't ruled out."], "on_the_method": {"known_error": "This sort of defect wasn't checked systematically, but donors' levels deeper than 0.1 eV were 0.3 eV from measured ones on average, and anion vacancies' 0.5 eV."}}, "run_times": {"this_property": ["Our DFT code, r²SCAN single point (14 atoms, 54 k-points): 8 s on 4 vCPUs (AMD EPYC).", "Our DFT code, HSE06 single point (14 atoms, 36 k-points): 22 s on 16 vCPUs (AMD EPYC).", "Our DFT code, r²SCAN single point with band energies (14 atoms, 108 k-points, bands at 4 k-points): 9 s on 4 vCPUs (AMD EPYC).", "Our DFT code, r²SCAN DFPT Γ-point phonons, permittivity and Born charges with their ground state (14 atoms, 54 k-points, further k-points of its own for the field's response): 25 s on 16 vCPUs (AMD EPYC).", "pydefect, finite-size charge corrections, 58 runs: 2 to 4 s each on 4 vCPUs, summing to 2.5 min.", "Its runs, timed or not, include those on the perfect crystal, and the semilocal search for the defect's structures."]}}